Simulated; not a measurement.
{"formula": "NiGe(BO3)2", "space_group": "R-3", "property": "electronic permittivity and Born charges", "method": {"name": "HSE06 perturbation theory, with the ions held, on the structure from r²SCAN+U (U = 2.4 eV on Ni), in its magnetic order", "program": "dft", "known_error": "In our tests of HSE06 on 15 magnetic insulators, beside four in which it gave no value or didn't finish, the electronic permittivity was typically 6% from the measured one, and no crystal's mean error was much over 10%, except in two compounds of Eu, whose values were 20 and 51% too high."}, "notes": ["The indices and the reflectance, at normal incidence, hold well below the gap and above the vibrations, and the polarisability is by Clausius and Mossotti's relation. A single permittivity is a mean over directions, and the single index and the reflectance follow from the mean electronic permittivity. The principal indices are listed lowest first, and the birefringence is their spread.", "Tensors have x along a and y in the plane of a and b, and a Born tensor is that of the atom at its site's listed position, with a row for each direction of the field.", "The structure's stability wasn't tested in HSE06.", "The remaining notes are on the crystal's structure and ground state.", "In our tests on oxides of divalent Mn or Ni, the gap in r²SCAN with a U was mostly too narrow, by up to 1.8 eV.", "r²SCAN+U can choose the wrong magnetic order, or give one to a crystal that really has none."], "caution": "The crystal's structure or ground state is in some doubt; see the notes after the results.", "values": {"electronic_permittivity": 3.46, "refractive_index": 1.86, "principal_refractive_indices": [1.792, 1.893, 1.893], "birefringence": 0.101, "reflectance_below_the_gap": 0.09, "electronic_polarisability_Å3_per_formula_unit": 9.23, "electronic_permittivity_tensor": [[3.58, 0, 0], [0, 3.58, 0], [0, 0, 3.21]], "born_charges_e": [{"site": "Ni", "mean": 2.23, "tensor": [[2.13, 0.01, 0], [-0.01, 2.13, 0], [0, 0, 2.42]]}, {"site": "Ge", "mean": 4.25, "tensor": [[4.38, -0.17, 0], [0.17, 4.38, 0], [0, 0, 4.0]]}, {"site": "B", "mean": 2.32, "tensor": [[2.94, 0.15, 0], [-0.15, 2.94, 0], [0, 0, 1.08]]}, {"site": "O", "mean": -1.85, "tensor": [[-1.71, 0.28, 0.32], [0.33, -2.41, 0.26], [0.24, 0.25, -1.43]]}]}, "structure": {"cell": {"a": 4.568, "c": 14.249}, "sites": [["Ni", "3a", 0, 0, 0], ["Ge", "3b", 0, 0, 0.5], ["B", "6c", 0, 0, 0.2433], ["O", "18f", 0.0209, 0.3111, 0.2447]], "relaxed_in": "r²SCAN+U (U = 2.4 eV on Ni)", "starting_structure": "a calculated one from the Open Quantum Materials Database"}, "ground_state": {"method": "r²SCAN+U", "program": "dft", "energy_above_hull_meV_per_atom": 0, "magnetic_order": "ferromagnetic", "kind_of_order_is_decided_in_this_method": false}, "notes_on_the_results": {"notes": ["The remaining notes are on the crystal's structure and ground state.", "The magnetic order is undecided, since the lowest states are too close to rank with confidence.", "The gap depends on the order: in r²SCAN+U and on the same k-points, another state, with opposed spins and no net moment, has a gap that is 0.15 eV wider."]}, "run_times": {"this_property": ["HSE06 single point (10 atoms, 25 k-points, spin-polarised): 10 s on 16 vCPUs (AMD EPYC).", "HSE06 DFPT permittivity and Born charges with their ground state (10 atoms, 25 k-points, 72-point k-mesh for the field's response in a reduced basis, 256-point k-mesh for the sum of the electric susceptibility, 3×3×3 k-mesh for the exact exchange in that response, spin-polarised): 14 min on 32 vCPUs (AMD EPYC).", "Together these used 7.7 vCPU-hours."]}}